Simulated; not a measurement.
{"formula": "CuTaF6", "space_group": "I4/m", "property": "dielectric response", "method": {"name": "r²SCAN perturbation theory, at 0 K", "program": "dft"}, "notes": ["In our tests on crystals that have gaps under 1.5 eV and no Pb or Bi, the electronic permittivity was up to 40% off.", "Our six compounds of Cu had electronic permittivities 15 to 38% too high.", "The indices and the reflectance, at normal incidence, hold well below the gap and above the vibrations, and the polarisability is by Clausius and Mossotti's relation. A single permittivity is a mean over directions, and the single index and the reflectance follow from the mean electronic permittivity. The principal indices are listed lowest first, and the birefringence is their spread.", "Tensors have x along a and y in the plane of a and b, and a Born tensor is that of the atom at its site's listed position, with a row for each direction of the field. An element's sites are numbered in the structure's order.", "The listed frequencies are harmonic, at Γ and transverse, with each degenerate set given once, and a negative one is imaginary. Stability away from Γ wasn't calculated.", "The values leave out spin–orbit coupling.", "The remaining notes are on the crystal's structure and ground state.", "r²SCAN puts Cu's and Ag's filled d levels too high, so such a compound's gap is typically 1 to 2 eV too narrow, and can close.", "With spin–orbit coupling a gap in r²SCAN is usually too narrow, so it needn't be nearer the real one than the gap without."], "caution": "Some of these results are doubtful; see the notes after them.", "structure": {"cell": {"a": 5.615, "c": 8.192}, "sites": [["Cu", "2a", 0, 0, 0], ["Ta", "2b", 0, 0, 0.5], ["F", "4e", 0, 0, 0.2666], ["F", "8h", 0.2072, 0.3252, 0]], "relaxed_in": "r²SCAN", "starting_structure": "a calculated one, made by putting other elements into a structure from the Materials Project or the Crystallography Open Database and relaxing it with the learned potential PET-OMat"}, "values": {"static_permittivity": null, "electronic_permittivity": 3.32, "ionic_permittivity": null, "refractive_index": 1.82, "principal_refractive_indices": [1.724, 1.871, 1.871], "birefringence": 0.147, "reflectance_below_the_gap": 0.085, "electronic_polarisability_Å3_per_formula_unit": 13.5, "static_permittivity_tensor": null, "electronic_permittivity_tensor": [[3.5, 0, 0], [0, 3.5, 0], [0, 0, 2.97]], "born_charges_e": [{"site": "Cu", "mean": 1.06, "tensor": [[1.0, 0.19, 0], [-0.19, 1.0, 0], [0, 0, 1.16]]}, {"site": "Ta", "mean": 5.78, "tensor": [[5.89, 0.06, 0], [-0.06, 5.89, 0], [0, 0, 5.58]]}, {"site": "F1", "mean": -1.13, "tensor": [[-0.55, 0.02, 0], [-0.02, -0.55, 0], [0, 0, -2.28]]}, {"site": "F2", "mean": -1.14, "tensor": [[-1.63, -0.86, 0], [-0.71, -1.26, 0], [0, 0, -0.54]]}], "infrared_active_frequencies_cm-1": [85, 97, 129, 204, 214, 553, 559], "permittivity_that_each_adds": null, "other_optical_frequencies_cm-1": [-42, 105, 114, 260, 267, 543, 547, 659], "highest_polar_longitudinal_frequency_cm-1": 634}, "ground_state": {"method": "r²SCAN", "program": "dft", "energy_above_hull_meV_per_atom": 67, "magnetic_order": "none"}, "notes_on_the_results": {"notes": ["The least direct gap is only 1.33 eV in r²SCAN, whose gaps are usually too narrow, so the electronic permittivity and the figures that grow with it may be too large. In our tests r²SCAN's ε∞ was 7% above measurement in GaAs, but 29% in Cu₂O, whose band edge has d states.", "The static permittivity is too unsure to count as a result. A vibration at Γ is imaginary, at 42i cm⁻¹, so in r²SCAN the crystal would distort, unless zero-point motion or heat holds it. The ions' response holds only at a minimum. As calculated, the static permittivity would be 7.67 in the plane of a and b and 7.63 along c, with a mean of 7.66.", "The lowest optical vibration's kinetic energy is 100% F, and the highest one's 100% F.", "By site, the lowest vibration's kinetic energy is 50% F2 and 50% F1.", "The structure's symmetry forbids piezoelectricity.", "The remaining notes are on the crystal's structure and ground state.", "The crystal's relaxation began in space group C2/m with 8 atoms in the primitive cell, and ended within 0.03 Å of the higher symmetry of space group I4/m."], "on_the_method": {"known_error": "In our tests against measurements, in r²SCAN, electronic permittivities under 5, in transition metals' compounds, were typically 10% off (4 crystals)."}}, "run_times": {"this_property": ["r²SCAN DFPT Γ-point phonons, permittivity and Born charges with their ground state (8 atoms, 192 k-points, further k-points of its own for the field's response): 56 s on 16 vCPUs (Intel Xeon)."]}}